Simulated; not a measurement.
{"formula": "La2Rh3Ir", "space_group": "R-3m", "property": "surface energy and work function", "of": {"face": "(0 1 -1 2)", "termination": "half a plane of Rh, with La at 0.96 Å beneath it as cut"}, "method": {"name": "r²SCAN on a slab", "program": "dft", "known_error": "In our r²SCAN tests, work functions were 0.2 eV too low on average and up to 0.7 (37 faces of 16 crystals), and five elements' mean surface energies within 21% of measurement; compounds' are untested."}, "notes": ["The surface stress is rough: in our test on one face of a metal, it went from 0.8 to 1.9 N/m with the mesh and the thickness.", "The cut leaves half of one plane on each side, and a face that ends in a whole plane can have very different values.", "The slab is bare and stoichiometric. A learned potential (PET-OMat) chose its cut and starting positions, from which r²SCAN relaxed it. A reconstruction may have been missed, and no other thickness was tried.", "The values leave out spin–orbit coupling."], "structure": {"cell": {"a": 5.419, "c": 13.277}, "sites": [["La", "6c", 0, 0, 0.3748], ["Rh", "9d", 0.5, 0, 0.5], ["Ir", "3a", 0, 0, 0]], "relaxed_in": "r²SCAN", "starting_structure": "a calculated one from the Alexandria database", "slab": {"atoms": 48, "thickness_A": 15.3, "surface_cell": {"a": 5.42, "b": 10.84, "gamma": 90.0}}}, "values": {"surface_energy_J_per_m2": 1.68, "work_function_eV": 3.32, "tensile_surface_stress_averaged_over_directions_N_per_m": 2.4, "outer_atoms_move_out_from_slab_middle_A": {"Rh": -0.22}}, "ground_state": {"method": "r²SCAN", "program": "dft", "energy_above_hull_meV_per_atom": 0, "magnetic_order": "none"}, "notes_on_the_results": {"notes": ["The cut breaks 27.2 La–Rh (3.18 Å), 6.8 La–Ir (3.18 Å), 6.8 La–La (3.32 Å), 6.8 Rh–Ir (2.71 Å) and 6.8 Rh–Rh (2.71 Å) bonds per nm², for the two new faces together.", "Another cut of this face gives 1.74 J/m², as the mean of its two sides.", "Another cut of this face gives 1.63 J/m², as the mean of its two sides."]}, "run_times": {"this_property": ["The learned potential PET-OMat, first guess at the structure, which DFT may not use (6 atoms): 9 s on 4 vCPUs (AMD EPYC).", "The learned potential PET-OMat, screening and relaxations of candidate slabs, 3 runs (at most 112 atoms): from 53 s (1 face) to 6.5 min (12 faces) on 16 vCPUs (AMD EPYC), summing to 8.3 min.", "r²SCAN relaxation in a fixed cell, 7 runs (cell with vacuum): from 47 s (24 atoms, 49 k-points, 5 steps) to 6.8 min (48 atoms, 25 k-points, 11 steps) on 16 vCPUs (Intel Xeon), summing to 18 min.", "r²SCAN single point, 11 runs: from 30 s (24 atoms, 100 k-points, cell with vacuum) to 6.3 min (48 atoms, 60 k-points, cell with vacuum) on 16 vCPUs (Intel Xeon), summing to 23 min.", "r²SCAN single point, 3 runs (6 atoms): from 66 s (1,500 k-points) to 2.1 min (1,700 k-points) on 4 vCPUs (Intel Xeon), summing to 4.5 min.", "Together these used 14 vCPU-hours.", "These runs were for 7 cuts of its faces together."]}}